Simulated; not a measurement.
{"formula": "C6H8Cl2F3N3", "space_group": "Cmcm", "property": "electric field gradients and quadrupole couplings", "method": {"name": "r²SCAN+rVV10", "program": "dft", "known_error": "In our tests on 74 crystals, 83 quadrupole couplings of various elements lay typically 10% from the measured ones, and within 25% four times in five, though small ones can be far off."}, "notes": ["The gradients are for atoms at rest. Vzz is the tensor's principal value of largest size. A coupling is the size of eQVzz/h, for the isotope's tabulated quadrupole moment Q (Stone, IAEA, INDC(NDS)-0833, 2021). A site's number counts its element's sites in the structure's order.", "Our tests had no ²H, and no ¹⁴N in a molecule. Where water or a CH₃, NH₃ or NH₄ group turns, a measured coupling is an average, and can be far smaller.", "The remaining notes are on the crystal's structure and ground state.", "In a crystal of molecules, the gap in r²SCAN+rVV10 was typically 35 to 45% narrower than by G₀W₀ in our tests."], "caution": "Some of these results are doubtful; see the notes after them.", "structure": {"cell": {"a": 15.871, "b": 9.518, "c": 6.009}, "sites": [["C", "4c", 0, -0.0144, 0.25], ["C", "4c", 0, 0.2834, 0.25], ["C", "8g", 0.0747, 0.0605, 0.25], ["C", "8g", 0.0756, 0.2056, 0.25], ["H", "8g", 0.0541, 0.482, 0.25], ["H", "8g", 0.2067, 0.2092, 0.25], ["H", "16h", 0.1622, 0.3398, 0.1072], ["N", "4c", 0, 0.425, 0.25], ["N", "8g", 0.1556, 0.2784, 0.25], ["Cl", "8g", 0.1687, 0.6263, 0.25], ["F", "4c", 0, 0.8458, 0.25], ["F", "8g", 0.1471, -0.0106, 0.25]], "relaxed_in": "r²SCAN+rVV10", "starting_structure": "a calculated one from the Materials Cloud three-dimensional crystals database, as copied in the data set Massive Atomic Diversity"}, "values": {"sites": {"C1": {"Vzz_1e21_V_per_m2": 4.4, "asymmetry": 0.11}, "C2": {"Vzz_1e21_V_per_m2": -1.79, "asymmetry": 0.99}, "C3": {"Vzz_1e21_V_per_m2": 4.01, "asymmetry": 0.74}, "C4": {"Vzz_1e21_V_per_m2": 3.04, "asymmetry": 0.13}, "H1": {"Vzz_1e21_V_per_m2": 3.33, "asymmetry": 0.21, "isotope": "2H", "quadrupole_coupling_size_MHz": 0.23, "highest_NQR_line_MHz": 0.185}, "H2": {"Vzz_1e21_V_per_m2": 2.42, "asymmetry": 0.04, "isotope": "2H", "quadrupole_coupling_size_MHz": 0.167, "highest_NQR_line_MHz": 0.127}, "H3": {"Vzz_1e21_V_per_m2": 2.54, "asymmetry": 0.06, "isotope": "2H", "quadrupole_coupling_size_MHz": 0.175, "highest_NQR_line_MHz": 0.134}, "N1": {"Vzz_1e21_V_per_m2": -8.63, "asymmetry": 0.35, "isotope": "14N", "quadrupole_coupling_size_MHz": 4.27, "highest_NQR_line_MHz": 3.57}, "N2": {"Vzz_1e21_V_per_m2": 3.07, "asymmetry": 0.24, "isotope": "14N", "quadrupole_coupling_size_MHz": 1.52, "highest_NQR_line_MHz": 1.23}, "Cl": {"Vzz_1e21_V_per_m2": -4.91, "asymmetry": 0.16, "Vzz_axis": "at 81° to the line to its nearest atom, an H", "isotope": "35Cl", "quadrupole_coupling_size_MHz": 9.69, "highest_NQR_line_MHz": 4.87}, "F1": {"Vzz_1e21_V_per_m2": 29.6, "asymmetry": 0.12}, "F2": {"Vzz_1e21_V_per_m2": 28.6, "asymmetry": 0.16}}}, "ground_state": {"method": "r²SCAN+rVV10", "program": "dft", "energy_above_hull_meV_per_atom": 192, "magnetic_order": "none"}, "notes_on_the_results": {"notes": ["By Löwdin's projections, Cl's p orbital along the axis of Vzz holds 1.97 electrons, and the two across it 1.86 each on average. These counts move charge from anions to cations, so they compare only between sites with like neighbours, and to about 0.03 electron. In our tests an imbalance of under 0.2 electron followed the gradient poorly.", "Where the asymmetry is near 1, Vzz's sign and axis say little."]}, "run_times": {"this_property": ["r²SCAN+rVV10 single point with electric field gradients (44 atoms, 96 k-points): 7 s on 16 vCPUs (AMD EPYC).", "r²SCAN+rVV10 single point (44 atoms, 96 k-points): 26 s on 16 vCPUs (Intel Xeon).", "Together these used 8.8 vCPU-minutes."]}}